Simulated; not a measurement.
{"formula": "Sr3CaRh8", "space_group": "R3m", "property": "relaxed structure and formation energy", "method": {"name": "r²SCAN", "program": "dft", "known_error": "On alloys and other crystals with few anions or none in our tests, it missed measured formation enthalpies by 0.05 eV per atom and volumes by 1.5% on average. Its competing phases and elements may have used any of our builds. Put on one zero, their energies agreed within 0.13 meV per atom in nine of ten, but about one magnetic run in fifty ended in another state."}, "notes": ["A learned potential took the relaxation's first steps, and DFT finished it. No distortion of lower symmetry was looked for, except any that an order of spins or orbitals brings, so the crystal may be unstable against one.", "The hull is built from a list of measured and predicted phases of these elements, in the same method. Most of those were relaxed by a learned potential and then loosely by DFT, which in a few left the potential's cell as it was.", "In our tests the cohesive energies of 22 transition metals missed by 0.4 eV per atom on average, and a compound carries its elements' errors in proportion.", "The states at the Fermi level are averaged over about 0.1 eV.", "A label such as Sr1 counts that element's sites, in the structure's order.", "The formation energy is relative to fcc Sr (ferromagnetic in r²SCAN, unlike the real metal; the moments lower that metal by about 8 meV per Sr atom), fcc Ca and fcc Rh.", "Our list of phases has no other structure of this formula, so none was compared.", "The calculation leaves out spin–orbit coupling, which is strong on Rh, and can change or remove the moments, and with them the order and any gap."], "caution": "Some of these results are doubtful; see the notes after them.", "values": {"formation_energy_eV_per_atom": -0.31, "energy_above_hull_meV_per_atom": 10, "cohesive_energy_eV_per_atom": 4.56, "band_gap_eV": 0.0, "states_at_fermi_level_per_eV_per_atom": 0.75, "unenhanced_sommerfeld_coefficient_mJ_per_K2_per_mol_of_atoms": 1.76, "density_g_per_cm3": 8.37, "volume_Å3_per_atom": 18.62, "magnetic_order": "ferromagnetic", "kind_of_order_is_decided_in_this_method": false, "net_moment_μB_per_formula_unit": 2.23, "dimensions_of_bonding": 3, "is_polar": true, "nearest_neighbours_Å": {"Rh–Rh": 2.67, "Ca–Rh": 3.13, "Sr–Rh": 3.13}, "neighbours": {"Sr1": "12 Rh (3 at 3.13, 6 at 3.16 and 3 at 3.17 Å), 3 Ca at 3.31 Å and 1 Sr at 3.32 Å", "Sr2": "12 Rh (3 at 3.17, 6 at 3.19 and 3 at 3.20 Å) and 4 Sr (3 at 3.31 and 1 at 3.32 Å)", "Sr3": "12 Rh (3 at 3.17, 6 at 3.18 and 3 at 3.21 Å), 1 Ca at 3.30 Å and 3 Sr at 3.31 Å", "Ca": "12 Rh (3 at 3.13, 6 at 3.15 and 3 at 3.17 Å) and 4 Sr (1 at 3.30 and 3 at 3.31 Å)", "Rh1": "6 Rh (3 at 2.67 and 3 at 2.68 Å), 3 Ca at 3.17 Å and 3 Sr at 3.17 Å [icosahedron]", "Rh2": "6 Rh at 2.72 Å and 6 Sr at 3.17 Å [icosahedron]", "Rh3": "6 Rh (1 at 2.67, 2 at 2.69 and 3 at 2.72 Å), 4 Sr (1 at 3.13, 2 at 3.18 and 1 at 3.20 Å) and 2 Ca at 3.15 Å [icosahedron]", "Rh4": "6 Rh (3 at 2.68, 1 at 2.72 and 2 at 2.73 Å), 1 Ca at 3.13 Å and 5 Sr (2 at 3.16, 2 at 3.19 and 1 at 3.21 Å) [icosahedron]"}, "lowest_mixture_of_other_formulas": [{"formula": "SrRh2", "space_group": "Fd-3m", "share_of_atoms": 0.75, "formation_energy_eV_per_atom": -0.278, "structure_is_from": "the Materials Project"}, {"formula": "CaRh2", "space_group": "P6_3/mmc", "share_of_atoms": 0.25, "formation_energy_eV_per_atom": -0.448, "structure_is_by_analogy": true}], "energy_above_that_mixture_meV_per_atom": 10}, "structure": {"cell": {"a": 5.409, "c": 26.453}, "sites": [["Sr", "3a", 0, 0, 0], ["Sr", "3a", 0, 0, 0.1255], ["Sr", "3a", 0, 0, 0.5006], ["Ca", "3a", 0, 0, 0.6252], ["Rh", "3a", 0, 0, 0.3126], ["Rh", "3a", 0, 0, 0.8128], ["Rh", "9b", 0.1657, 0.8343, 0.8974], ["Rh", "9b", 0.1679, 0.8321, 0.3948]], "relaxed_in": "r²SCAN", "before_relaxation": {"source": "a calculated one from the Alexandria database", "space_group": "R3m", "cell": {"a": 5.451, "c": 26.762}, "sites": [["Sr", "3a", 0, 0, 0], ["Sr", "3a", 0, 0, 0.1253], ["Sr", "3a", 0, 0, 0.5007], ["Ca", "3a", 0, 0, 0.6251], ["Rh", "3a", 0, 0, 0.3125], ["Rh", "3a", 0, 0, 0.8127], ["Rh", "9b", 0.1657, 0.8343, 0.8974], ["Rh", "9b", 0.1679, 0.8321, 0.3948]]}}, "notes_on_the_results": {"notes": ["The relaxed crystal is itself among the listed phases, one from Alexandria.", "The magnetic order is undecided, since the lowest states are too close to rank with confidence. DFT often gives a metal weak moments that the real one lacks, so this one's may not be real."]}, "run_times": {"relaxation_and_ground_state": ["The learned potential PET-MAD, first guess at the structure, which DFT may not use (12 atoms): 12 s on 4 vCPUs (AMD EPYC).", "r²SCAN single point, 11 runs (12 atoms): from 16 s (196 k-points, light settings) to 52 s (196 k-points, spin-polarised, light settings) on 4 vCPUs (AMD EPYC), summing to 6.4 min.", "r²SCAN single point, 4 runs (12 atoms, spin-polarised): from 12 s (500 k-points) to 23 s (196 k-points, light settings) on 16 vCPUs (AMD EPYC), summing to 79 s.", "r²SCAN relaxation (12 atoms, 196 k-points, 4 steps): 11 s on 16 vCPUs (AMD EPYC).", "r²SCAN single point with band energies (12 atoms, 500 k-points, bands at 98 k-points, spin-polarised): 49 s on 16 vCPUs (AMD EPYC).", "Together these used 63 vCPU-minutes."]}}